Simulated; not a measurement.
{"material": "amorphous Al₇₁Ti₂₉ oxide", "nominal_atomic_percent": {"Al": 26.84, "O": 62.19, "Ti": 10.96}, "how_its_cells_were_made": "The learned potential PET-MAD-S 1.6 cooled 6 melts of about 100 atoms (starting temperature 3000 to 3600 K) at 65 to 79 K/ps, with its pressure corrected to DFT's, to 45% of their starting temperature, and then to 300 K in a few ps. VASP, in r²SCAN+rVV10 without spin, then relaxed each glass's atoms and volume at 0 K. Springs kept the hot anions from pairing. So fast a quench leaves more disorder than a real glass has, and the composition may really crystallise or unmix.", "cell": "Number 6 of 6. One cell's values scatter about the glass's.", "atoms_in_the_cell": {"Al": 28, "O": 64, "Ti": 11}, "structure": {"method": "A learned potential's quench, last relaxed in r²SCAN+rVV10 by our DFT code.", "cubic_cell_side_angstrom": 10.262, "positions_angstrom": {"Al": [[7.86, 2.23, 5.7], [4.44, 4.62, 10.18], [2.0, 3.34, 2.77], [0.89, 5.97, 5.35], [2.65, 1.16, 7.11], [8.25, 9.57, 5.79], [9.17, 3.61, 3.24], [4.9, 9.07, 9.81], [0.67, 8.93, 2.08], [5.43, 6.91, 1.58], [2.77, 8.23, 6.2], [1.43, 4.03, 0.31], [8.15, 8.31, 1.36], [6.11, 7.83, 5.25], [4.93, 6.31, 7.46], [4.08, 10.09, 4.6], [7.45, 4.97, 0.98], [8.88, 2.53, 0.39], [8.74, 0.6, 3.03], [3.29, 1.9, 0.09], [1.06, 10.16, 4.82], [2.33, 6.81, 9.27], [0.27, 8.59, 7.3], [9.54, 4.7, 9.03], [4.94, 2.46, 2.63], [0.89, 2.84, 5.61], [9.89, 1.75, 7.76], [5.78, 9.94, 2.5]], "O": [[3.13, 6.02, 7.85], [1.35, 4.49, 6.17], [4.53, 0.56, 0.22], [2.55, 9.17, 4.67], [2.62, 0.95, 8.98], [10.04, 9.56, 5.84], [8.13, 8.38, 9.91], [6.74, 6.5, 6.83], [9.48, 5.9, 4.79], [9.95, 3.92, 0.52], [1.29, 2.43, 7.53], [2.93, 3.61, 9.54], [5.17, 4.74, 8.51], [7.94, 8.15, 4.66], [1.99, 2.41, 1.25], [9.06, 5.6, 7.47], [6.27, 1.35, 1.93], [0.9, 7.89, 8.91], [8.2, 3.68, 4.7], [3.58, 2.86, 7.03], [6.25, 9.98, 8.94], [5.32, 8.64, 1.23], [9.0, 2.14, 2.22], [0.81, 9.89, 0.64], [8.04, 0.74, 4.62], [5.62, 2.06, 8.49], [0.6, 3.3, 3.86], [2.07, 6.13, 4.1], [6.5, 9.28, 6.3], [7.66, 9.69, 2.27], [5.76, 5.4, 0.79], [4.46, 6.32, 2.93], [8.21, 5.72, 9.78], [3.6, 3.53, 3.44], [7.97, 0.74, 7.25], [7.26, 3.28, 0.4], [9.6, 2.22, 6.1], [2.1, 7.99, 2.02], [3.35, 6.07, 0.35], [4.42, 7.56, 6.17], [6.03, 3.69, 3.34], [7.34, 3.73, 6.95], [5.37, 8.97, 4.0], [8.11, 0.95, 10.19], [1.98, 9.56, 7.22], [7.16, 7.02, 1.97], [4.34, 0.86, 3.24], [6.05, 1.95, 5.93], [8.66, 8.37, 7.53], [4.16, 0.27, 6.39], [8.49, 5.01, 2.43], [5.77, 7.41, 8.87], [9.57, 7.78, 2.25], [6.66, 6.1, 4.44], [3.26, 8.48, 9.44], [4.88, 4.83, 5.96], [1.07, 5.14, 9.1], [1.69, 4.84, 1.86], [1.89, 1.37, 5.34], [4.65, 2.97, 0.84], [10.12, 0.1, 8.47], [9.19, 2.92, 8.81], [0.18, 10.17, 3.27], [1.21, 7.35, 6.33]], "Ti": [[6.2, 1.64, 0.1], [1.68, 9.63, 9.37], [5.0, 4.86, 4.11], [7.97, 5.17, 6.03], [5.88, 0.53, 7.15], [2.62, 6.37, 2.43], [5.49, 3.41, 7.2], [2.46, 4.17, 7.7], [8.34, 6.71, 3.53], [8.25, 9.94, 8.86], [7.62, 7.02, 8.49]]}}, "density": {"method": "The volume that VASP's r²SCAN+rVV10 gave after the learned potential's quench.", "known_error": "It was 4% from the measured density (root mean square) in 45 oxide glasses and dense films.", "g_per_cm3": 3.54}, "thermal_conductivity": {"method": "Calculated by the harmonic theory of Allen and Feldman, in r²SCAN+rVV10 without spin, by our plane-wave PAW DFT code. That relaxed the cell's atoms again at its volume, to 0.003 eV/Å, and found its force constants by perturbation theory, at 500 eV and Γ. They were interpolated to 4×4×4 wavevectors, with the long-ranged forces of the Born charges. A mode's diffusivity sums its couplings to the others by the heat flux, and we gave that sum's delta function a Gaussian's standard deviation of 1.4 meV, which is four spacings of the lower half of the modes. The modes have Bose–Einstein statistics, and the structure is frozen at every temperature. Anharmonicity, the long free paths of sound waves, any electrons' heat and a film's interfaces are left out.", "known_error": "It usually reads low, and it failed its check on films. For about 55 bulk oxide glasses at room temperature, it gave a median 0.8 of the measured value, and 0.65 to 1.1 for eight in ten. About a quarter of those were measured as diffusivities, which we multiplied by our own heat capacities. For 19 oxide and nitride films the median was 0.8 too, but that range was 0.5 to 1.6, and it predicted the changes between one laboratory's films no better than assuming none. In–Zn and In–Ga–Zn oxides read 0.45 to 0.75, and no oxide of Hf or Zr could be checked. Other temperatures are nearly unchecked, and the cold values can be much lower still, as Si₃N₄'s was at 100 K.", "cautions": ["Some of these results are doubtful; see the notes after them."], "at_300_k_w_per_m_k": 1.45, "along_x_y_and_z_at_300_k_w_per_m_k": [1.41, 1.51, 1.43], "by_temperature_w_per_m_k": {"100 K": 0.552, "150 K": 0.877, "200 K": 1.13, "250 K": 1.31, "300 K": 1.45, "400 K": 1.62, "500 K": 1.72, "600 K": 1.78}, "notes_on_the_results": {"cautions": ["In this cell, halving or doubling the Gaussian changes the value at 100 K by 11%."]}}, "dielectric_response": {"method": "Perturbation theory in r²SCAN+rVV10 by our DFT code, on a shifted 2×2×2 mesh, with the ions' part from the harmonic modes at Γ. One soft mode can dominate that part in a cell.", "known_error": "These weren't themselves checked against measurements. In 356 oxide cells both constants were a median 2% above those of a method in VASP, whose static constant erred by about 25% against measured oxides. That one was 1.6 to 1.8 times too high for five of nine films with much La or Zr, and only 0.4 to 0.6 of the four highest measured constants, those of Nb₂O₅, SrTa₂O₆, LaLuO₃ and a bismuth borate.", "electronic_dielectric_constant": 3.71, "static_dielectric_constant": 15.3, "mean_born_charges_e": {"Al": 3.01, "O": -2.09, "Ti": 4.51}}, "run_times": ["r²SCAN+rVV10 relaxation, perturbation theory with a field and Allen–Feldman sums in our DFT code (103 atoms): 352 s on 16 vCPUs (AMD EPYC)."]}